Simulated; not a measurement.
{"formula": "NaBeZnAs2", "space_group": "C2/m", "property": "spin–orbit splittings at the band edges", "method": {"name": "r²SCAN with spin–orbit coupling", "program": "dft", "known_error": "In our tests on 11 semiconductors with no atom heavier than tellurium, r²SCAN's split-off energies were typically 5% under the measured ones (in Carrier and Wei, arXiv:cond-mat/0403409), while its gaps are usually too narrow, and its spin splittings have had only one test against measurement (Sakano et al., arXiv:1205.3005)."}, "notes": ["The bands, and so the gap, were made self-consistent with spin–orbit coupling, with no atom moved.", "The crystal has an inversion, which with time reversal keeps every level twofold, so no band's spins are split.", "Coordinates of k are in the reciprocal axes of the conventional cell."], "caution": "The crystal's structure or ground state is in some doubt; see the notes after the results.", "structure": {"cell": {"a": 12.23, "b": 4.039, "c": 8.115, "beta": 114.23}, "sites": [["Na", "4i", 0.2042, 0, 0.1413], ["Be", "4i", 0.0141, 0, 0.7129], ["Zn", "4i", 0.3591, 0, 0.59], ["As", "4i", 0.1495, 0, 0.5885], ["As", "4i", 0.4565, 0, 0.1169]], "relaxed_in": "r²SCAN", "starting_structure": "a calculated one from the Alexandria database"}, "values": {"r²SCAN_gap_without_the_coupling_eV": 0.49, "r²SCAN_gap_with_the_coupling_eV": 0.49, "valence_top_at": "zone-boundary point k = (0, 0, 0.5)", "conduction_bottom_at": "near k = (0.75, 0.42, 0.08)", "valence_spin_splitting_meV": 0, "valence_spin_splitting_coefficient_α_eV_Å": 0, "conduction_spin_splitting_meV": 0, "conduction_spin_splitting_coefficient_α_eV_Å": 0}, "ground_state": {"method": "r²SCAN", "program": "dft", "energy_above_hull_meV_per_atom": 51, "magnetic_order": "none"}, "notes_on_the_results": {"notes": ["Without the coupling, neither edge is a threefold level that lies clear of the other bands, so no split-off energy is given.", "The remaining notes are on the crystal's structure and ground state.", "In r²SCAN, a gap as narrow as this crystal's is often half the real one, or less."]}, "run_times": {"this_property": ["r²SCAN+SOC single point with band energies (10 atoms, 108 k-points, with a search for the band edges over many further k-points): 11 s on 16 vCPUs (Intel Xeon)."]}}